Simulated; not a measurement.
{"formula": "Ba2Pt6SbP", "space_group": "C2/m", "property": "Bader charges", "method": {"name": "r²SCAN, with Bader's analysis of the density", "program": "our DFT code", "known_error": "In our tests on over 100 crystals, our DFT code's and VASP's mean charges of an element differed by 0.01 e in the median, and by about 0.3 e at most, in perchlorates, where our DFT code's match a calculation with all the electrons."}, "notes": ["A Bader charge is not an oxidation state: in a salt it's usually smaller, and in an alloy it also counts how the atoms share the space.", "Our own script averages the atoms' charges, and gives any maximum of the density on a bond between two like atoms of a non-metal or metalloid to those atoms.", "Electrons between the atoms, as in an electride, count as an atom's unless the density has a maximum there.", "The values leave out spin–orbit coupling."], "structure": {"cell": {"a": 11.903, "b": 5.786, "c": 7.992, "beta": 126.19}, "sites": [["Ba", "4i", 0.2555, 0, 0.819], ["Pt", "4i", 0.2563, 0, 0.357], ["Pt", "8j", 0.042, 0.2532, 0.3087], ["Sb", "2a", 0, 0, 0], ["P", "2d", 0, 0.5, 0.5]], "relaxed_in": "r²SCAN", "starting_structure": "a calculated one from the Alexandria database"}, "values": {"mean_charges_e": {"Ba": 1.38, "Pt": -0.56, "Sb": 0.42, "P": 0.16}, "mean_basin_volumes_Å3": {"Ba": 25.4, "Pt": 22.8, "Sb": 21.4, "P": 13.4}}, "ground_state": {"method": "r²SCAN", "program": "our DFT code", "energy_above_hull_meV_per_atom": 60, "magnetic_order": "none"}, "run_times": {"this_property": ["Our DFT code, r²SCAN single point with Bader charges (10 atoms, 400 k-points): 17 s on 16 vCPUs (AMD EPYC)."]}}